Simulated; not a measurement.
{"step": "Ni(CH2CHCH2)2* + H* → Ni(CH2CHCH2)* + CH3CHCH2*", "face": "Ni₂Al₃(10-11)", "about": "Part of a network of reactions for the thermal atomic layer deposition of Ni2Al3 on itself. The slab was cut from the crystal at rev-vdW-DF2's lattice (a = 4.023, c = 4.895 Å), and is 8.5 Å thick, with its lowest 56% of atoms held and Al outermost. In rev-vdW-DF2 it had the lowest surface energy of 27 endings of 9 low-index faces that aren't polar, each in its smallest cell, at chemical potentials midway between those of the film's equilibria with its two neighbouring solids. In rev-vdW-DF2's tests of this slab with Cl, CO and an adatom, a finer k-mesh than the energies' moved an energy of adsorption by up to 0.01 eV (0.9%), a wider cell (where the site was the same) by 0.01 eV (0.9%), and more held layers by 0.04 eV (2.9%), where the percentages are of those energies' mean size.", "method": "Plane-wave PAW DFT in our DFT code. rev-vdW-DF2 made the structures and vibrations, from starts that learned potentials proposed, and r²SCAN+rVV10, optB88-vdW and RPBE are single points on those structures. optB88-vdW is close kin to rev-vdW-DF2, so their agreement shows little, and RPBE has no dispersion, so it binds large fragments too weakly. A star marks what is adsorbed. Each fragment is alone in its cell on a clean face, where a film that grows is crowded and rough. Energies are electronic, with no zero-point energy unless they say so. The slab is Al60Ni30, with its lowest 50 atoms held, in a cell of 1.21 nm² by 27.5 Å, with a dipole correction. Its k-mesh is 2×2 shifted for structures and 3×3 for energies, which are extrapolated from a Gaussian smearing of 0.2 eV. Each energy had a search for lower electronic states. rev-vdW-DF2's also tested for a magnet, and the other methods have spin only where it found one. Wavenumbers are with the slab held still, so by the reduced mass the stretch of a bond to one of its atoms is too low, by up to about half where that atom is much the lighter. Reactants and products are each at their lowest found, and apart, from runs that aren't among those timed here. For a metal complex that any cycle doses, a whole silane, H2, O2, O3 and N2O, that is only among the forms in which it lands from the gas. Atoms count as bonded within 1.22 times the sum of their covalent radii plus 0.1 Å, and hollows of different stacking aren't told apart.", "search": "The learned potential PET-MAD began 64 scans, and refined the lowest. Another learned potential climbed from 32 copies of the lowest tops. DFT tried 4 of the lowest paths, and a lower one may exist. Moves between sites and conformers are taken to be faster than the step. One calculator jumped between all these structures, which is the likely cause of any warning on its trajectory's energy.", "known_errors": ["Against 15 barriers of small molecules on Ru, Rh, Ir and NiAl, derived from measurements (three are those of functionals that match molecular beams, one of them RPBE), the mean absolute error was 0.41 eV (46% of the mean size) in rev-vdW-DF2, 0.50 (55%) in r²SCAN+rVV10, 0.35 (39%) in optB88-vdW and 0.16 (18%) in RPBE. On average rev-vdW-DF2 put the 7 from the gas 0.56 eV (77%) too low, the 5 splittings on the surface 0.29 eV (31%) too low and the 3 recombinations 0.28 eV (22%) too high. In rev-vdW-DF2, 29 differences between them of over 0.2 eV (0.87 on average) were 58% off, and 86% had the right sign. So rev-vdW-DF2 missed our pass mark (0.2 eV and 25%, with differences under 50% off and 85% right in sign). RPBE met it. Trends between faces are barely tested. No measured case had a halogen, a precursor or a large ligand, or was on Mo or a silicide.", "In all 26 whole reactions that were checked against tabulated enthalpies (of metal halides, carbonyls and RuO₄), all four methods put the way from the gaseous precursor to the film too far uphill, by a mean 1.6 to 1.9 eV a molecule (47% to 57% of the mean size). Their spread doesn't show this error, and how it's shared among the steps is unknown.", "A random 162 steps were searched again on PET-MAD alone, about three times as hard and from another seed. In rev-vdW-DF2 its top was over 0.1 eV lower (about 14% of a typical barrier) in 24, and that much higher in 11. Only 10 of the lower ones were converged saddles that lead to the products, and those were at most 0.5 eV lower.", "As a test of the program alone, VASP made r²SCAN+rVV10 single points on the same structures for 1099 steps of smaller fragments without spin. Its barriers differed from our DFT code's by a mean 0.004 eV (0.6% of their mean size), and by at most 0.03."], "outcome": "The top is a saddle that was converged on DFT's forces, with a negative curvature along its mode. DFT relaxations from its two sides gave the structures before and after it. Those could stop at 0.05 eV/Å, so either may be a shelf and no true minimum. The Ni–C distance is already 2.49 Å in the minimum before this saddle, which is past what counts as a bond. ", "top_above_the_reactants_eV": {"rev-vdW-DF2": 1.33, "r²SCAN+rVV10": 1.35, "optB88-vdW": 1.42, "RPBE": 1.34, "range": "0.09 eV, 7% of their mean size (0.09 eV without RPBE)"}, "reaction_energy_eV": {"rev-vdW-DF2": -0.81, "r²SCAN+rVV10": -0.86, "optB88-vdW": -0.74, "RPBE": -1.0, "range": "0.26 eV, 30% of their mean size (0.12 eV without RPBE)", "signs": "agree"}, "rates": {"about": "By transition-state theory, at kT/h over the highest in free energy of the top and the two sides, with no tunnelling, diffusion or count of equivalent paths. Where two fragments meet, a constant is per site, and is to be multiplied by both coverages. The adsorbate's atoms vibrate harmonically on a rigid slab, with imaginary modes and those under 50 cm⁻¹ raised to that, which understates the entropy of what is loosely bound.", "°C": [200, 300, 400], "forward": {"rev-vdW-DF2_zero_point_change_to_the_top_eV": -0.02, "rev-vdW-DF2_prefactor_over_the_top_at_300_°C_per_s": "6.1e+12", "log10_rate_constant_per_s": {"rev-vdW-DF2": [-1.1, 1.3, 3.0], "r²SCAN+rVV10": [-1.3, 1.2, 2.9], "optB88-vdW": [-2.1, 0.5, 2.4], "RPBE": [-1.3, 1.2, 2.9], "range": [1.0, 0.8, 0.6], "range_without_RPBE": [1.0, 0.8, 0.6]}}, "backward": {"rev-vdW-DF2_zero_point_change_to_the_top_eV": -0.17, "rev-vdW-DF2_prefactor_over_the_top_at_300_°C_per_s": "6.7e+12", "log10_rate_constant_per_s": {"rev-vdW-DF2": [-8.2, -4.5, -1.8], "r²SCAN+rVV10": [-9.0, -5.2, -2.4], "optB88-vdW": [-8.5, -4.7, -2.0], "RPBE": [-10.5, -6.4, -3.4], "range": [2.3, 1.9, 1.6], "range_without_RPBE": [0.8, 0.7, 0.6]}}}, "in_rev-vdW-DF2": {"apart": {"Ni(CH2CHCH2)2*": "Ni to 4 Al; C to 1 Al (×2)", "H*": "H to 1 Al", "Ni(CH2CHCH2)*": "Ni to 4 Al; C to 1 Al", "CH3CHCH2*": "C to 1 Al (×2)"}, "along_the_path": {"before": {"eV_against_the_top_on_the_structures_mesh": -0.51, "parting_Ni1–C10_Å": 2.49, "forming_C15–H18_Å": 3.18, "bonded": "Ni to 4 Al; C to 1 Al; H to 1 Al"}, "top": {"eV_against_the_top_on_the_structures_mesh": 0.0, "parting_Ni1–C10_Å": 2.51, "forming_C15–H18_Å": 1.5, "bonded": "Ni to 4 Al; C to 1 Al; H to 1 Al"}, "after": {"eV_against_the_top_on_the_structures_mesh": -0.86, "parting_Ni1–C10_Å": 4.24, "forming_C15–H18_Å": 1.1, "bonded": "Ni to 4 Al"}}, "at_the_top": {"bonds_to_the_slab_Å": {"Ni1–Al(s)": [2.33, 2.4, 2.43, 2.43], "C10–Al(s)": [2.2], "H18–Al(s)": [1.75]}, "own_bonds_Å": {"Ni1–C2": 2.14, "Ni1–C5": 2.01, "C2–C5": 1.42, "Ni1–C7": 2.14, "C5–C7": 1.41, "C10–C13": 1.44, "C13–C15": 1.39}, "bader_charge_e": -2.75, "bader_charges_e": {"Ni1": -1.42, "C2": -0.2, "C5": -0.09, "C7": -0.16, "C10": -0.5, "C13": -0.02, "C15": -0.05}, "work_function_eV": {"clean": 3.87, "with_it": 3.83}, "largest_move_of_a_slab_atom_Å": 0.39, "wavenumbers_cm-1": "855i 44 64 86 118 129 142 168 175 196 234 281 291 323 327 393 424 511 562 616 703 737 743 810 830 881 907 918 936 957 986 996 1068 1159 1189 1192 1207 1281 1358 1378 1412 1441 1470 1526 2826 2953 2987 2991 2994 3041 3047 3086 3091 3093", "structure_Å": "Ni1 0.00 0.00 1.52; C2 0.95 -1.45 2.78; H3 1.96 -1.34 3.17; H4 0.74 -2.44 2.36; C5 -0.10 -0.72 3.40; H6 0.17 0.04 4.14; C7 -1.43 -0.74 2.93; H8 -2.16 -0.07 3.39; H9 -1.86 -1.66 2.52; C10 0.89 2.16 2.43; H11 0.71 3.23 2.17; H12 -0.05 1.78 2.86; C13 2.07 1.96 3.24; H14 2.17 1.01 3.76; C15 3.18 2.79 3.19; H16 3.03 3.85 2.95; H17 4.03 2.59 3.84; H18 3.87 2.58 1.87; Al(s) -1.60 1.09 0.06; Al(s) 1.71 -0.87 0.09; Al(s) 1.07 1.78 0.27; Al(s) -0.91 -1.46 -0.04; Al(s) 3.96 2.62 0.12"}}, "run_times": ["a search for a fragment's poses with the learned potential PET-MAD (107 atoms): 2,453 s on 16 vCPUs (Intel Xeon).", "a search for a step's saddles with the learned potential PET-MAD (108 atoms): 7,534 s on 16 vCPUs (Intel Xeon).", "rev-vdW-DF2 search for a saddle and its ends in our DFT code, with the learned potential PET-MAD choosing the steps, 4 runs (108 atoms): 186 to 1,693 s each on 16 vCPUs (AMD EPYC).", "rev-vdW-DF2 relaxation of a slab in our DFT code (90 atoms): 31 s on 16 vCPUs (AMD EPYC).", "rev-vdW-DF2 single point on a slab in our DFT code, with a search for lower electronic states, 3 runs (90 to 108 atoms): 22 to 591 s each on 16 vCPUs (AMD EPYC, Intel Xeon).", "r²SCAN+rVV10 single point on a slab in our DFT code, with a search for lower electronic states, 2 runs (90 to 108 atoms): 209 to 244 s each on 16 vCPUs (AMD EPYC, Intel Xeon).", "optB88-vdW single point on a slab in our DFT code, with a search for lower electronic states, 2 runs (90 to 108 atoms): 123 to 207 s each on 16 vCPUs (Intel Xeon).", "RPBE single point on a slab in our DFT code, with a search for lower electronic states, 2 runs (90 to 108 atoms): 40 to 205 s each on 16 vCPUs (AMD EPYC, Intel Xeon).", "searches for saddles and their ends with a learned potential, and not DFT (108 atoms): 19 s on one shared H100.", "rev-vdW-DF2 force constants of an adsorbate by finite differences in our DFT code, 3 runs (108 atoms): 629 to 850 s each on 16 vCPUs (AMD EPYC, Intel Xeon)."]}